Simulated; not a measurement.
{"formula": "Ba4Ti2IrO10", "space_group": "Cmce", "property": "band gap and magnetic moments under pressure", "method": {"name": "r²SCAN, from cells of slightly less and more volume with the shape and atoms relaxed, at 0 K", "program": "The DFT code (and the DFT code for the ground state's spin–orbit coupling)", "known_error": "In our tests of r²SCAN on nine mostly stiff crystals without moments, the gap's dE/d ln V was on average 1.0 eV from the measured one and its dE/dP 7 meV per GPa, though a soft crystal's error per GPa can be many times that, and those tests say nothing of a magnet's slopes."}, "notes": ["The slopes leave out spin–orbit coupling, which can change them.", "The remaining notes are on the crystal's structure and ground state.", "The magnetic orders were compared without spin–orbit coupling, which is strong on Ir, and can change which is lowest.", "r²SCAN can choose the wrong magnetic order, or give one to a crystal that really has none."], "caution": "Some of these results are doubtful; see the notes after them.", "values": {"gap_slope_with_pressure_meV_per_GPa": null, "gap_slope_with_log_volume_eV": null, "least_direct_gap_slope_with_log_volume_eV": null, "log_moment_slope_with_log_volume": 0.03, "hydrostatic_bulk_modulus_GPa": 103}, "structure": {"cell": {"a": 5.811, "b": 13.402, "c": 13.032}, "sites": [["Ba", "8f", 0, 0.0312, 0.3603], ["Ba", "8f", 0, 0.2368, 0.1059], ["Ti", "8f", 0, 0.1359, 0.8458], ["Ir", "4a", 0, 0, 0], ["O", "8e", 0.25, 0.3807, 0.25], ["O", "8f", 0, 0.0363, 0.1479], ["O", "8f", 0, 0.2307, 0.3471], ["O", "16g", 0.226, 0.1103, 0.9624]], "relaxed_in": "r²SCAN", "starting_structure": "a guess, made by putting other elements into another crystal's structure, and relaxing or resizing it with learned potentials"}, "ground_state": {"method": "r²SCAN", "program": "The DFT code, and the DFT code for spin–orbit coupling, in r²SCAN's locally collinear form", "energy_above_hull_meV_per_atom": 0, "band_gap_eV": 0.35, "band_gap_with_spin_orbit_eV": 0.55, "magnetic_order": "antiferromagnetic"}, "notes_on_the_results": {"notes": ["With 1% less and more volume (steps of 0.01 in ln V), and the shape and atoms relaxed, in the same magnetic order, the pressure changes by +1.06 and −1.00 GPa, which is a bulk modulus of 103 GPa. Each 1% of volume changes a by 0.28%, b by 0.29% and c by 0.42%.", "With no strain, the r²SCAN gap comes out at 0.48 eV when the crystal is relaxed again, and not 0.35, so no slope is given. From the squeezed cell to the stretched one, the conduction bands begin 0.480, 0.485 and 0.490 eV above the top of the valence bands.", "The integral of the spin density's size, which is 0.07 μB per atom, changes by −0.03% when squeezed and by +0.02% when stretched, so d ln m/d ln V is 0.03.", "Its elastic constants didn't settle whether the structure is mechanically stable, and these results are for it with its symmetry kept.", "The remaining notes are on the crystal's structure and ground state.", "Without a U, the gap in r²SCAN of a compound with moments on an open d shell can be several times too narrow.", "Spin–orbit coupling takes the ground state's largest spin moment from 0.45 to 0.12 μB.", "The two runs' gaps are 0.56 eV with the coupling and 0.36 eV without it, and the gap that is given adds that change to the ground state's own. With the coupling, single spins ended up to 90° from their starting order and axis, so its changes include that.", "With spin–orbit coupling, Ir's spin density can point many ways within each atom, and r²SCAN has no unique form for that. The run with it takes the locally collinear form, which follows the spin's direction at each point. The gap and Ir's spin can depend strongly on that choice, and on the code. The projected form, which is the DFT code's default and takes only the spin along one axis, tends to give narrower gaps, and the multicollinear form wider ones. None is known to be the most accurate."]}, "run_times": {"this_property": ["r²SCAN relaxation in a fixed cell, 7 runs (68 atoms, 40 k-points, spin-polarised): from 3.5 min (1 step) to 43 min (16 steps) on 16 vCPUs, summing to 2.4 h.", "r²SCAN single point with band energies, 3 runs (68 atoms, 40 k-points, bands at 27 k-points, spin-polarised): 2.9 to 3.1 min each on 16 vCPUs (AMD EPYC), summing to 8.9 min.", "Together these used 41 vCPU-hours."]}}